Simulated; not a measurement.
{"formula": "Sr2NiCu3Ge4", "space_group": "P-4m2", "property": "electric field gradients and quadrupole couplings", "method": {"name": "r²SCAN", "program": "our DFT code", "known_error": "In our tests on 74 crystals, 83 quadrupole couplings of various elements lay typically 10% from the measured ones, and within 25% four times in five, though small ones can be far off."}, "notes": ["The gradients are for atoms at rest. Vzz is the tensor's principal value of largest size. A coupling is the size of eQVzz/h, for the isotope's tabulated quadrupole moment Q (Stone, IAEA, INDC(NDS)-0833, 2021). A site's number counts its element's sites in the structure's order.", "The gradient at Ni is less sure than the known error says. In our repeats of gradients over 0.3 × 10²¹ V/m² that passed our other checks, our DFT code's and VASP's sizes differed by over a quarter at 17 of 48 sites of Ni and 12 of 44 of Ir, against 4% of all others."], "caution": "Some of these results are doubtful; see the notes after them.", "values": {"sites": {"Sr": {"Vzz_1e21_V_per_m2": 1.22, "asymmetry": 0.44, "isotope": "87Sr", "quadrupole_coupling_size_MHz": 9.03, "highest_NQR_line_MHz": 1.48}, "Ni": {"Vzz_1e21_V_per_m2": 0.23, "asymmetry": 0.0, "isotope": "61Ni", "quadrupole_coupling_size_MHz": 0.913, "highest_NQR_line_MHz": 0.457}, "Cu1": {"Vzz_1e21_V_per_m2": 1.23, "asymmetry": 0.0, "Vzz_axis": "along c", "isotope": "63Cu", "quadrupole_coupling_size_MHz": 6.57, "highest_NQR_line_MHz": 3.28}, "Cu2": {"Vzz_1e21_V_per_m2": -0.48, "asymmetry": 0.34, "Vzz_axis": "along c (towards a neighbouring Ge)", "isotope": "63Cu", "quadrupole_coupling_size_MHz": 2.56, "highest_NQR_line_MHz": 1.31}, "Ge1": {"Vzz_1e21_V_per_m2": -12.1, "asymmetry": 0.0, "isotope": "73Ge", "quadrupole_coupling_size_MHz": 57.6, "highest_NQR_line_MHz": 9.59}, "Ge2": {"Vzz_1e21_V_per_m2": -12.0, "asymmetry": 0.0, "isotope": "73Ge", "quadrupole_coupling_size_MHz": 57.1, "highest_NQR_line_MHz": 9.51}, "Ge3": {"Vzz_1e21_V_per_m2": 2.65, "asymmetry": 0.58, "isotope": "73Ge", "quadrupole_coupling_size_MHz": 12.5, "highest_NQR_line_MHz": 2.03}}}, "structure": {"cell": {"a": 4.243, "c": 10.085}, "sites": [["Sr", "2g", 0, 0.5, 0.2462], ["Ni", "1a", 0, 0, 0], ["Cu", "1b", 0.5, 0.5, 0], ["Cu", "2g", 0, 0.5, 0.6315], ["Ge", "1c", 0.5, 0.5, 0.5], ["Ge", "1d", 0, 0, 0.5], ["Ge", "2g", 0, 0.5, 0.8826]], "relaxed_in": "r²SCAN", "starting_structure": "a calculated one from the Alexandria database"}, "ground_state": {"method": "r²SCAN", "program": "our DFT code", "energy_above_hull_meV_per_atom": 52, "magnetic_order": "none"}, "notes_on_the_results": {"notes": ["By Löwdin's projections, Cu1's d orbitals hold 9.68 electrons, and dxy + dx²−y² − (dxz + dyz)/2 − dz² is −0.02, with z along the axis of Vzz; Cu2's d orbitals hold 9.69 electrons, and dxy + dx²−y² − (dxz + dyz)/2 − dz² is −0.02, with z along the axis of Vzz. These counts move charge from anions to cations, so they compare only between sites with like neighbours, and to about 0.03 electron. A positive imbalance makes Vzz more positive, but uneven p orbitals, which aren't counted, often outweigh it.", "At Sr, Ni, Ge1, Ge2 and Ge3, a coarser mesh of k-points may change the gradient by up to a quarter, or by 0.04 × 10²¹ V/m² where it is small."]}, "run_times": {"this_property": ["Our DFT code, r²SCAN single point with electric field gradients (10 atoms, 2,250 k-points): 35 s on 16 vCPUs (AMD EPYC).", "Our DFT code, r²SCAN single point with electric field gradients (10 atoms, 1,024 k-points): 75 s on 4 vCPUs (AMD EPYC).", "Our DFT code, r²SCAN single point (10 atoms, 486 k-points): 58 s on 4 vCPUs (AMD EPYC).", "Together these used 18 vCPU-minutes."]}}